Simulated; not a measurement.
{"formula": "NaCa2IO6", "space_group": "P2_1/c", "property": "point defect", "of": {"defect": "C on O's site", "site": ["O", "4e", 0.1769, 0.1749, 0.4543]}, "method": {"name": "r²SCAN supercell at one k-point, searched from several starting structures in PBEsol, corrected for its size, and set against HSE06's band edges", "program": "VASP 6.6.1, with our DFT code for the band edges and the permittivity, and pydefect 0.10.1 for the correction", "known_error": "Twenty-four acceptors' levels were 0.26 eV from measured ones on average, and mostly too deep; formation energies were 0.5 eV off for Schottky and Frenkel pairs, nearly all in halides, and a like calculation of neutral oxygen vacancies was 0.8 eV off."}, "notes": ["The remaining notes are on the crystal's structure and ground state.", "The gap in r²SCAN is typically 20 to 30% too narrow, by our tests."], "caution": "Some of these results are doubtful; see the notes after them.", "structure": {"cell": {"a": 5.517, "b": 5.797, "c": 9.566, "beta": 124.07}, "sites": [["Na", "2a", 0, 0, 0], ["Ca", "4e", 0.2246, 0.0593, 0.7436], ["I", "2d", 0.5, 0, 0.5], ["O", "4e", 0.1769, 0.1749, 0.4543], ["O", "4e", 0.2636, 0.7333, 0.4276], ["O", "4e", 0.3933, 0.0565, 0.2789]], "relaxed_in": "r²SCAN", "starting_structure": "a calculated one from the Materials Project"}, "values": {"stable_charges": null, "transition_levels": null, "formation_energy_with_fermi_level_at_valence_band_top_eV": null, "formation_energy_with_fermi_level_in_mid_gap_eV": null}, "ground_state": {"method": "r²SCAN", "program": "our DFT code", "energy_above_hull_meV_per_atom": 0, "magnetic_order": "none"}, "notes_on_the_results": {"notes": ["Charges from +4 to −2 were calculated, in a supercell of 80 atoms whose images lie 11.0 Å apart. There, at one mean-value k-point, away from Γ, VASP relaxed 27 defect structures with PBEsol, and then, with r²SCAN, the best at each charge that the defect held. A relaxation stops, often at its first step in the second functional, once it is predicted to gain under 4 meV more in the first or 8 meV in the second, and that gain is counted. One that runs out of steps may have up to 50 meV left. The size correction (after Kumagai and Oba) uses a static permittivity of 8.8 to 12.4 by axis. Of two sites it is on the one that is lowest at a charge of −2, by 0.02 eV in PBEsol. Its other charges were started only there, and on another site its levels may differ.", "The band edges are HSE06's, by our DFT code, 4.9 eV apart. Aligned by the mean electrostatic potential, HSE06's valence-band top lies 0.84 eV below r²SCAN's, and its conduction-band bottom 0.38 eV above r²SCAN's, whose gap is 3.66 eV with the supercell's settings. These values leave out spin–orbit coupling, which hardly changes the ground state's gap. Unless it is said below, a deep level stays put while those edges move, so its depth changes by that edge's shift.", "The defect's levels aren't settled, since at a charge of +4 a run didn't finish or didn't settle.", "The study goes on without counting those runs of the defect, so none of the numbers below is settled. As the Fermi level rises through the gap, the defect's charge goes from +4 to +3, then +2, then −1. (+4/+3) lies 0.67 eV above the valence-band top and 4.22 eV below the conduction-band bottom. (+3/+2) lies 1.39 eV above the valence-band top and 3.50 eV below the conduction-band bottom. (+2/−1) isn't settled: at a charge of +1, the search for a trapped electron found only one that has at most a quarter of its orbital on any one atom, and whose depth this method can't give. Such a carrier can still be a small polaron that one atom shares with its neighbours. By r²SCAN or r²SCAN+rVV10, with the self-interaction taken out, most that we examined had over two thirds of their orbital on seven atoms. Whatever that state's energy, the charges +2 and 0 cross 3.58 eV above the valence-band top and 1.31 eV below the conduction-band bottom. The charge of −1 may not be stable at all, since the state at a charge of +1 may lie lower.", "At a charge of −1, with one unpaired electron and 41% of the atoms' spin on one C, it has 2 O at 1.33 Å and 1 Na at 2.41 Å, where O had 1 I at 1.88 Å, 1 Na at 2.27 Å and 1 Ca at 2.37 Å (of which 1 Ca is now 2.77 Å away and 1 I is now 2.13 Å away), and lies 0.5 Å off the site, and one O atom has moved 2.7 Å towards the defect's site. At a charge of +2, it has 2 O at 1.25 to 1.32 Å and 1 Na at 2.38 Å, where O had 1 I at 1.88 Å, 1 Na at 2.27 Å and 1 Ca at 2.37 Å (of which 1 Ca is now 4.46 Å away and 1 I is now 2.95 Å away), and lies 2.1 Å off the site, and one O atom has moved 1.1 Å off its site. At a charge of +3, with one unpaired electron and 42% of the atoms' spin on one C, it has 2 O at 1.22 to 1.25 Å, where O had 1 I at 1.88 Å, 1 Na at 2.27 Å and 1 Ca at 2.37 Å (of which 1 Na is now 2.59 Å away, 1 Ca is now 4.63 Å away and 1 I is now 2.93 Å away), and lies 2.2 Å off the site, and one O atom has moved 0.9 Å off its site. At a charge of +4, it has 2 O at 1.21 to 1.23 Å, where O had 1 I at 1.88 Å, 1 Na at 2.27 Å and 1 Ca at 2.37 Å (of which 1 Na is now 4.06 Å away, 1 Ca is now 2.93 Å away and 1 I is now 2.26 Å away), and lies 2.0 Å off the site, and one O atom has moved 1.5 Å towards the defect's site.", "Formation energy, not settled: 8.39 eV with the Fermi level in mid-gap (1.44 eV at the valence-band top and 8.42 eV at the conduction-band bottom), with chemical potentials, counted from the elements at 0 K, of −4.10 eV for C and −0.93 eV for O, in equilibrium with I₂ gas at 1000 K and 1 bar, solid Na₅IO₆ from the Materials Project, solid CaO from the Materials Project and solid Na₂CO₃ from the Materials Project. By these energies the crystal can't form from I₂ and O₂ at 1000 K and 1 bar (−1.06 eV for I and −1.10 eV for O), so the growth that needs the least of those gases is taken, whether or not it is the best.", "At a charge of +3 the defect can capture an electron from the conduction-band bottom, which frees 3.50 eV. Its luminescence isn't settled, since its levels aren't, so these numbers are only for information. The atoms then move, by 2.5 amu^½ Å in mass-weighted distance, and give 1.25 eV to phonons, so the emission peaks at 2.26 eV. Of that relaxation, 0.34 eV is the correction for the cell's size, mostly for the ions' polarisation beyond it. The motion and its forces are only those within the cell. By the forces that set off that motion, the phonons' mean energy is 91 meV, and so the Huang–Rhys factor is 14. That makes the band 0.79 eV wide at half its height in the cold, and 0.82 eV at 300 K. The two states' parabolas cross 1.0 eV up, which is the classical barrier to capture without light. Any error in HSE06's gap passes into these energies.", "At a charge of +4 at least one starting structure didn't settle, or rearranged the whole cell, and is left out. It didn't settle on every site, so a lower one may have been missed.", "These further numbers aren't settled. A state at a charge of +1 isn't counted, since a carrier might trap itself more deeply. If it is counted, then by r²SCAN's own states, at +4, +3, +2, +1, 0, −1 and −2, (+2/+1) lies 1.66 eV below the conduction-band bottom, and (+1/−1) lies 1.60 eV below the conduction-band bottom. At a charge of +1 the search for a trapped electron found one that is bound by 2.33 eV, but only 22% of it lies on its leading atom. The distortion that traps the electron costs 1.19 eV, so that its light would peak at 1.37 eV.", "No charge more positive than +4 was calculated, though it may reach one, so a level may be missing, and the formation energy too high. At a charge of +2, +3 and +4 it has moved so far that it is really an interstitial beside a vacancy. Only the nearest neighbours are listed, so longer bonds may be left out."]}, "run_times": {"this_property": ["Our DFT code, r²SCAN single point (20 atoms, 36 k-points): 14 s on 4 vCPUs (Intel Xeon).", "Our DFT code, HSE06 single point with band energies (20 atoms, 24 k-points, bands at 3 k-points): 67 s on 16 vCPUs (Intel Xeon).", "Our DFT code, r²SCAN single point with band energies (20 atoms, 72 k-points, bands at 4 k-points): 19 s on 4 vCPUs (Intel Xeon).", "Our DFT code, r²SCAN DFPT Γ-point phonons, permittivity and Born charges with their ground state (20 atoms, 36 k-points, further k-points of its own for the field's response): 41 s on 16 vCPUs (AMD EPYC).", "pydefect, finite-size charge corrections, 30 runs: 1 to 4 s each on 4 vCPUs, summing to 65 s.", "Its runs, timed or not, include those on the perfect crystal, and any on an element, but not those behind its hull of competing phases."]}}